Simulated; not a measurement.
{"formula": "RbMgF3", "space_group": "P6_3/mmc", "property": "point defect", "of": {"defect": "interstitial F"}, "method": {"name": "r²SCAN supercell at one k-point, searched from several starting structures in PBEsol, relaxed in VASP, given its energies by single points in our DFT code, corrected for its size, and set against HSE06's band edges", "program": "VASP 6.6.1 for the supercells' structures, with our DFT code for their energies, our DFT code for the band edges and the permittivity, and pydefect 0.10.1 for the correction", "known_error": "This sort of defect wasn't checked systematically, but donors' levels deeper than 0.1 eV were 0.4 eV from measured ones on average, and anion vacancies' 0.6 eV; formation energies were 0.5 eV off for Schottky and Frenkel pairs, nearly all in halides, and a like calculation of neutral oxygen vacancies was 0.8 eV off. All those tests but the oxygen vacancies' had VASP's energies for the supercells, and not our DFT code's. The cells weren't relaxed again in our DFT code, which would usually change the energies only slightly. A capture's relaxation and emission peak are more sensitive to that."}, "notes": ["Charges from +1 to −1 were calculated, in a supercell of 90 atoms whose images lie 10.1 Å apart. There, at one mean-value k-point, away from Γ, VASP relaxed eleven defect structures with PBEsol, and then, with r²SCAN, the best at each charge that the defect held. A relaxation stops, often at its first step in the second functional, once it is predicted to gain under 4 meV more in the first or 8 meV in the second, and that gain is counted. One that runs out of steps may have up to 50 meV left. The size correction (after Kumagai and Oba) uses a static permittivity of 5.6 to 6.0 by axis.", "The remaining notes are on the crystal's structure and ground state.", "The gap of a halide in r²SCAN is typically 25 to 35% too narrow, by our tests."], "caution": "Some of these results are doubtful; see the notes after them.", "structure": {"cell": {"a": 5.827, "c": 14.191}, "sites": [["Rb", "2b", 0, 0, 0.25], ["Rb", "4f", "1/3", "2/3", 0.0977], ["Mg", "2a", 0, 0, 0], ["Mg", "4f", "1/3", "2/3", 0.6528], ["F", "6h", 0.5202, 0.0404, 0.25], ["F", "12k", 0.1659, 0.3318, 0.5797]], "relaxed_in": "r²SCAN", "starting_structure": "a calculated one from the Materials Project"}, "values": {"host_band_gap_eV": 9.3, "stable_charges": [1, 0, -1], "transition_levels": [{"charges": "+1/0", "above_valence_band_eV": 1.55, "below_conduction_band_eV": 7.75}, {"charges": "0/-1", "above_valence_band_eV": 3.18, "below_conduction_band_eV": 6.12}], "formation_energy_with_fermi_level_at_valence_band_top_eV": {"+1": 0.78, "0": 2.33, "-1": 5.51}, "formation_energy_with_fermi_level_in_mid_gap_eV": 0.86, "growth_for_these_energies": {"favours_the_defect": "most", "chemical_potentials_from_elements_at_0_K_eV": {"F": -1.09}, "in_equilibrium_with": ["F₂ gas at 1000 K and 1 bar"]}, "opposite_growth": {"chemical_potentials_from_elements_at_0_K_eV": {"F": -5.87}, "in_equilibrium_with": ["elemental Mg", "solid Rb₄Mg₃F₁₀ from Alexandria"], "adds_to_formation_energy_eV": 4.78}, "unpaired_electrons": {"+1": 0, "0": 1, "-1": 0}, "capture_of_a_carrier": {"charge_before": 0, "captures": "electron", "zero_phonon_line_eV": 6.12, "relaxation_energy_eV": 2.18, "mean_phonon_energy_meV": 55, "huang_rhys_factor": null, "classical_barrier_to_nonradiative_capture_eV": null, "emission_peak_if_radiative_eV": 3.94, "emission_width_at_300_K_eV": 0.92}}, "ground_state": {"method": "r²SCAN", "program": "our DFT code", "energy_above_hull_meV_per_atom": 0, "magnetic_order": "none"}, "notes_on_the_results": {"notes": ["Aligned by the mean electrostatic potential, HSE06's valence-band top lies 1.10 eV below r²SCAN's, and its conduction-band bottom 0.19 eV above r²SCAN's, whose gap is 8.00 eV with the supercell's settings. Unless it is said below, a deep level stays put while those edges move, so its depth changes by that edge's shift.", "The formation energies and levels are from single points in our DFT code with r²SCAN, at the same k-point, on the structures that VASP relaxed: the perfect cell's and the defect's at charges of +1, 0 and −1. The elements' energies are our DFT code's too, as the chemical potentials are. The structures, the spins, the orbitals that decide which states count and the relaxation that follows a capture are VASP's. So are r²SCAN's own gap and band edges above, and the energy by which the perfect crystal traps a carrier, which therefore compares only roughly with the energies here.", "At a charge of −1, it has 1 Mg at 1.94 Å, 2 F at 2.31 Å and 2 Rb at 2.49 to 2.52 Å. At a charge of 0, with one unpaired electron and 97% of the atoms' spin on three F, it has 1 Mg at 1.93 Å, 2 F at 2.01 Å and 2 Rb at 2.60 Å. At a charge of +1, it has 2 F at 1.72 Å.", "From its element at 0 K, whatever else that would form, it costs 1.09 eV less.", "At a charge of 0 the defect can capture an electron from the conduction-band bottom, which frees 6.12 eV. The atoms then move, by 3.6 amu^½ Å in mass-weighted distance, and give 2.18 eV to phonons, so the emission peaks at 3.94 eV. Of that relaxation, 0.49 eV is the correction for the cell's size, mostly for the ions' polarisation beyond it. The motion and its forces are only those within the cell. By the forces that set off that motion, the phonons' mean energy is 55 meV. That makes the band 0.81 eV wide at half its height in the cold, and 0.92 eV at 300 K. The classical barrier to capture and the Huang–Rhys factor are too sensitive to the small forces that were left on the initial structure to be given. Any error in HSE06's gap passes into these energies. Stiff modes rule the phonons' mean energy, so a Huang–Rhys factor made from it would be a lower bound. In our tests in GaN, this method's emission peaks were 0.15 to 0.9 eV too low.", "F₂ is taken as no richer than at 1000 K and 1 bar, and all else is at 0 K. With the Fermi level less than 3.79 eV below the conduction-band bottom its energy is below zero, so it would form until it had pushed the Fermi level back.", "By this method, the last hole at a charge of +1 is bound hardly more deeply, if at all, than one that traps itself in the perfect crystal, which gains 1.78 eV with its self-interaction avoided. So it may belong or pass to the host, and that charge may not be stable. Each charge's spin was chosen at a k-point that splits degenerate levels, and in PBEsol unless another came close there, so a higher one may be the true one. Only its likeliest places were calculated, so a lower one may have been missed. Only the nearest neighbours are listed, so longer bonds may be left out. HSE06 often makes so wide a gap too narrow, by a few tenths of an eV or, in the widest, by over 2 eV, so levels may lie further from one edge or both than is given, and one just inside the true gap may be missed. The edges' error also passes into the formation energies of charged states, and of those with a shallow or localised carrier.", "Another form of this crystal is 4 meV per atom lower, so this one may be unstable to a distortion that this supercell can't hold."]}, "run_times": {"this_property": ["Our DFT code, r²SCAN single point (30 atoms, 32 k-points): 17 s on 4 vCPUs (AMD EPYC).", "Our DFT code, HSE06 single point (30 atoms, 32 k-points): 97 s on 16 vCPUs (AMD EPYC).", "Our DFT code, r²SCAN single point with band energies (30 atoms, 50 k-points, bands at 4 k-points): 20 s on 4 vCPUs (AMD EPYC).", "Our DFT code, r²SCAN DFPT Γ-point phonons, permittivity and Born charges with their ground state (30 atoms, 32 k-points, further k-points of its own for the field's response): 47 s on 16 vCPUs (AMD EPYC).", "pydefect, finite-size charge corrections, 13 runs: 2 to 3 s each on 4 vCPUs (AMD EPYC), summing to 34 s.", "Our DFT code, r²SCAN single point, 4 runs (1 k-point): from 21 s (90 atoms) to 3.2 min (91 atoms, spin-polarised) on 4 vCPUs (Intel Xeon), summing to 5.8 min.", "Its runs, timed or not, include those on the perfect crystal, and any on an element, but not those behind its hull of competing phases."]}}